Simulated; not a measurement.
{"formula": "Sc5Mg2Co2Pd", "space_group": "P4/mbm", "property": "relaxed structure and formation energy", "method": {"name": "r²SCAN", "program": "dft", "known_error": "On magnetic metals in our tests, it missed measured formation enthalpies by 0.08 eV per atom and volumes by 2% on average. Its competing phases and elements may have used any of our builds. Put on one zero, their energies agreed within 0.13 meV per atom in nine of ten, but about one magnetic run in fifty ended in another state."}, "notes": ["A learned potential took the relaxation's first steps, and DFT finished it. No distortion of lower symmetry was looked for, except any that an order of spins or orbitals brings, so the crystal may be unstable against one.", "The hull is built from a list of measured and predicted phases of these elements, in the same method. Most of those were relaxed by a learned potential and then loosely by DFT, which in a few left the potential's cell as it was.", "In our tests the cohesive energies of 22 transition metals missed by 0.4 eV per atom on average, and a compound carries its elements' errors in proportion.", "The states at the Fermi level are averaged over about 0.1 eV.", "A label such as Sc1 counts that element's sites, in the structure's order.", "Our list of phases has no other structure of this formula, so none was compared.", "r²SCAN puts the magnetic metals Cr, Fe and Co too low in energy beside many of their compounds, so one that has been made can seem unstable, most of all where that element is among its competing phases. In our tests, the formation energies of CoSb, Co₂P, Zr₂Co, HfCo₂, FeGe, FeSi and Cr₃Si lay about 0.1 to 0.2 eV per atom above measured ones, but those of Pt's alloys with Cr or Fe (CrPt₃, FePt, FePt₃ and Fe₃Pt) lay about as far below.", "r²SCAN can give a metal moments that are too large, or that the real one lacks, and can choose the wrong order."], "structure": {"cell": {"a": 10.954, "c": 3.256}, "sites": [["Sc", "2c", 0, 0.5, 0.5], ["Sc", "8j", 0.0698, 0.2034, 0.5], ["Mg", "4g", 0.1761, 0.6761, 0], ["Co", "4g", 0.3682, 0.8682, 0], ["Pd", "2a", 0, 0, 0]], "relaxed_in": "r²SCAN", "before_relaxation": {"source": "a calculated one from the Alexandria database", "space_group": "P4/mbm", "cell": {"a": 10.879, "c": 3.311}, "sites": [["Sc", "2c", 0, 0.5, 0.5], ["Sc", "8j", 0.0706, 0.2051, 0.5], ["Mg", "4g", 0.1756, 0.6756, 0], ["Co", "4g", 0.3694, 0.8694, 0], ["Pd", "2a", 0, 0, 0]]}}, "values": {"formation_energy_eV_per_atom": -0.271, "energy_above_hull_meV_per_atom": 92, "cohesive_energy_eV_per_atom": 3.98, "band_gap_eV": 0.0, "states_at_fermi_level_per_eV_per_atom": 0.68, "unenhanced_sommerfeld_coefficient_mJ_per_K2_per_mol_of_atoms": 1.61, "density_g_per_cm3": 4.23, "volume_Å3_per_atom": 19.54, "magnetic_order": "antiferromagnetic", "kind_of_order_is_decided_in_this_method": true, "net_moment_μB_per_formula_unit": 0.0, "dimensions_of_bonding": 3, "is_polar": false, "nearest_neighbours_Å": {"Sc–Co": 2.52, "Sc–Pd": 2.86, "Mg–Co": 2.97}, "neighbours": {"Sc1": "4 Co at 2.61 Å, 4 Mg at 3.18 Å and 6 Sc (2 at 3.26 and 4 at 3.34 Å)", "Sc2": "2 Co at 2.52 Å (80° apart), 2 Pd at 2.86 Å, 4 Mg (2 at 3.24 and 2 at 3.41 Å) and 5 Sc (2 at 3.26, 2 at 3.33 and 1 at 3.34 Å)", "Mg": "3 Co (1 at 2.97 and 2 at 3.41 Å), 10 Sc (2 at 3.18, 4 at 3.24 and 4 at 3.41 Å) and 2 Mg at 3.26 Å", "Co": "6 Sc (4 at 2.52 and 2 at 2.61 Å), 3 Mg (1 at 2.97 and 2 at 3.41 Å) and 2 Co at 3.26 Å", "Pd": "8 Sc at 2.86 Å and 2 Pd at 3.26 Å"}, "lowest_mixture_of_other_formulas": [{"formula": "Sc2MgCo", "space_group": "P4/mmm", "share_of_atoms": 0.6, "formation_energy_eV_per_atom": -0.228, "structure_is_by_analogy": true}, {"formula": "Sc4CoPd3", "space_group": "P4/mmm", "share_of_atoms": 0.2, "formation_energy_eV_per_atom": -0.765, "structure_is_from": "Alexandria"}, {"formula": "Sc2Mg2Co", "space_group": "I4/mmm", "share_of_atoms": 0.125, "formation_energy_eV_per_atom": -0.19, "structure_is_from": "Alexandria"}, {"formula": "Sc2Pd", "space_group": "Fd-3m", "share_of_atoms": 0.075, "formation_energy_eV_per_atom": -0.662, "structure_is_from": "the Materials Project"}], "energy_above_that_mixture_meV_per_atom": 92}, "notes_on_the_results": {"notes": ["The formation energy is relative to hcp Sc (ferromagnetic in r²SCAN, unlike the real metal; the moments lower that metal by about 40 meV per Sc atom), hcp Mg, ferromagnetic fcc Co (lower in r²SCAN than its usual form) and fcc Pd (ferromagnetic in r²SCAN, unlike the real metal; the moments lower that metal by about 10 meV per Pd atom)."]}, "run_times": {"relaxation_and_ground_state": ["The learned potential PET-OMat, first guess at the structure, which DFT may not use (20 atoms): 9 s on 4 vCPUs (AMD EPYC).", "r²SCAN single point, 2 runs (20 atoms): 13 s (108 k-points, light settings) and 25 s (32 k-points, spin-polarised) on 4 vCPUs (AMD EPYC).", "r²SCAN single point, 8 runs (spin-polarised): from 11 s (20 atoms, 108 k-points, light settings) to 35 s (40 atoms, 48 k-points, light settings) on 16 vCPUs, summing to 3.0 min.", "r²SCAN relaxation (20 atoms, 108 k-points, spin-polarised, 7 steps): 61 s on 16 vCPUs (Intel Xeon).", "r²SCAN single point, 4 runs (40 atoms, spin-polarised, light settings): from 1.9 min to 6.8 min (both of those: 54 k-points) on 16 vCPUs, summing to 14 min.", "r²SCAN single point with band energies (20 atoms, 256 k-points, bands at 134 k-points, spin-polarised): 2.4 min on 16 vCPUs (Intel Xeon).", "Together these used 5.5 vCPU-hours."]}}